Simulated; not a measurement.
{"formula": "GeIrSe4", "space_group": "C2/m", "property": "Bader charges", "method": {"name": "r²SCAN+rVV10, with Bader's analysis of the density", "program": "our DFT code", "known_error": "In our tests on over 100 crystals, our DFT code's and VASP's mean charges of an element differed by 0.01 e in the median, and by about 0.3 e at most, in perchlorates, where our DFT code's match a calculation with all the electrons."}, "notes": ["Sites are numbered by element in the order of the structure's list, and are given only where an element's atoms differ by 0.05 e or more.", "A Bader charge is not an oxidation state: in a salt it's usually smaller, and in an alloy it also counts how the atoms share the space.", "Our own script averages the atoms' charges, and gives any maximum of the density on a bond between two like atoms of a non-metal or metalloid to those atoms.", "Electrons between the atoms, as in an electride, count as an atom's unless the density has a maximum there.", "The values leave out spin–orbit coupling."], "values": {"mean_charges_e": {"Ge": 0.94, "Ir": 0.29, "Se": -0.31}, "charges_of_unlike_sites_e": {"Se1": -0.24, "Se2": -0.38}, "mean_basin_volumes_Å3": {"Ge": 13.6, "Ir": 16.8, "Se": 25.0}}, "structure": {"cell": {"a": 11.465, "b": 3.634, "c": 6.394, "beta": 102.11}, "sites": [["Ge", "2a", 0, 0, 0], ["Ir", "2d", 0, 0.5, 0.5], ["Se", "4i", 0.119, 0, 0.3824], ["Se", "4i", 0.3743, 0, 0.137]], "relaxed_in": "r²SCAN+rVV10", "starting_structure": "a calculated one from the Alexandria database"}, "ground_state": {"method": "r²SCAN+rVV10", "program": "our DFT code", "energy_above_hull_meV_per_atom": 70, "magnetic_order": "none"}, "run_times": {"this_property": ["Our DFT code, r²SCAN+rVV10 single point with Bader charges (6 atoms, 800 k-points): 12 s on 16 vCPUs (AMD EPYC)."]}}